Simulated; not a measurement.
{"material": "amorphous Hf₅₉Ti₃₁Si₁₀ oxide", "nominal_atomic_percent": {"Hf": 19.67, "O": 66.67, "Si": 3.33, "Ti": 10.33}, "how_its_cells_were_made": "The learned potential PET-MAD-S 1.6 cooled 6 melts of about 100 atoms (starting temperature 3900 to 4300 K) at 86 to 94 K/ps, with its pressure corrected to DFT's, to 45% of their starting temperature, and then to 300 K in a few ps. VASP, in r²SCAN+rVV10 without spin, then relaxed each glass's atoms and volume at 0 K. Springs kept the hot anions from pairing. So fast a quench leaves more disorder than a real glass has, and the composition may really crystallise or unmix.", "cell": "Number 3 of 6. One cell's values scatter about the glass's.", "atoms_in_the_cell": {"Hf": 20, "O": 68, "Si": 3, "Ti": 11}, "structure": {"method": "A learned potential's quench, last relaxed in r²SCAN+rVV10 by our DFT code.", "cubic_cell_side_angstrom": 10.634, "positions_angstrom": {"Hf": [[1.3, 9.89, 3.22], [5.6, 8.91, 8.65], [0.77, 6.81, 4.92], [8.15, 7.73, 5.34], [7.28, 1.41, 7.38], [0.46, 10.17, 6.37], [8.57, 6.13, 2.51], [9.61, 4.69, 7.38], [3.22, 4.75, 6.99], [9.73, 4.49, 10.51], [3.78, 1.16, 5.45], [7.93, 3.2, 4.54], [5.28, 5.83, 4.47], [4.21, 10.0, 1.23], [10.61, 7.67, 8.31], [2.08, 2.03, 0.73], [6.51, 5.13, 7.42], [4.29, 2.09, 8.45], [7.36, 9.44, 1.6], [6.62, 2.24, 0.49]], "O": [[1.66, 0.58, 8.12], [7.99, 7.62, 1.24], [5.46, 6.28, 0.15], [0.99, 8.21, 2.16], [7.18, 9.98, 7.92], [10.24, 9.84, 8.53], [9.63, 7.1, 3.99], [7.79, 3.36, 7.04], [3.07, 2.59, 6.73], [3.83, 8.06, 8.02], [8.85, 1.52, 3.0], [5.54, 8.87, 2.42], [6.39, 8.69, 5.48], [1.59, 8.08, 9.63], [1.12, 4.13, 6.85], [5.26, 3.63, 0.29], [8.8, 10.51, 0.59], [2.83, 2.58, 9.67], [2.55, 10.59, 0.12], [4.11, 7.61, 4.51], [6.07, 0.32, 0.96], [0.34, 1.17, 10.39], [2.8, 3.81, 1.57], [7.98, 9.65, 3.54], [1.32, 3.22, 4.04], [7.97, 1.13, 5.32], [8.69, 1.07, 8.83], [3.98, 1.43, 1.66], [6.32, 2.54, 2.61], [10.5, 5.76, 9.08], [5.39, 1.41, 6.69], [3.88, 2.56, 3.92], [10.22, 10.42, 4.43], [10.52, 5.95, 1.3], [10.39, 1.44, 6.71], [10.46, 6.42, 6.63], [7.05, 6.68, 3.77], [8.87, 7.89, 9.28], [4.93, 6.09, 6.5], [3.49, 4.77, 4.94], [0.82, 0.88, 2.17], [6.35, 4.25, 5.13], [9.58, 8.75, 6.37], [1.8, 0.73, 5.18], [8.04, 5.31, 0.67], [3.95, 9.78, 5.75], [0.26, 3.19, 1.04], [3.22, 9.82, 2.95], [10.15, 3.25, 8.83], [4.63, 5.17, 2.68], [8.01, 6.05, 6.35], [6.21, 1.85, 9.16], [9.74, 3.64, 5.48], [5.24, 0.53, 3.94], [2.63, 6.42, 0.89], [8.01, 5.15, 8.91], [8.53, 2.71, 0.44], [1.46, 8.64, 4.92], [4.91, 3.97, 7.95], [6.36, 7.02, 8.48], [4.22, 10.6, 8.6], [2.3, 6.5, 6.23], [6.85, 8.92, 10.21], [3.01, 5.63, 8.85], [1.66, 8.84, 7.32], [4.22, 8.65, 10.33], [8.59, 4.3, 3.13], [1.63, 5.89, 3.26]], "Si": [[1.28, 6.65, 1.81], [8.74, 0.33, 4.1], [4.94, 1.8, 2.95]], "Ti": [[2.7, 4.14, 3.41], [0.78, 2.75, 5.73], [9.86, 1.6, 1.29], [8.53, 9.81, 9.36], [5.11, 9.15, 4.27], [4.36, 5.03, 0.92], [10.51, 1.43, 8.68], [2.52, 9.89, 9.0], [3.21, 8.08, 6.27], [7.3, 6.71, 10.16], [3.13, 7.12, 9.78]]}}, "density": {"method": "The volume that VASP's r²SCAN+rVV10 gave after the learned potential's quench.", "known_error": "It was 4% from the measured density (root mean square) in 45 oxide glasses and dense films.", "g_per_cm3": 7.27}, "thermal_conductivity": {"method": "Calculated by the harmonic theory of Allen and Feldman, in r²SCAN+rVV10 without spin, by our plane-wave PAW DFT code. That relaxed the cell's atoms again at its volume, to 0.003 eV/Å, and found its force constants by perturbation theory, at 500 eV and Γ. They were interpolated to 4×4×4 wavevectors, with the long-ranged forces of the Born charges. A mode's diffusivity sums its couplings to the others by the heat flux, and we gave that sum's delta function a Gaussian's standard deviation of 1.2 meV, which is four spacings of the lower half of the modes. The modes have Bose–Einstein statistics, and the structure is frozen at every temperature. Anharmonicity, the long free paths of sound waves, any electrons' heat and a film's interfaces are left out.", "known_error": "It usually reads low, and it failed its check on films. For about 55 bulk oxide glasses at room temperature, it gave a median 0.8 of the measured value, and 0.65 to 1.1 for eight in ten. About a quarter of those were measured as diffusivities, which we multiplied by our own heat capacities. For 19 oxide and nitride films the median was 0.8 too, but that range was 0.5 to 1.6, and it predicted the changes between one laboratory's films no better than assuming none. In–Zn and In–Ga–Zn oxides read 0.45 to 0.75, and no oxide of Hf or Zr could be checked. Other temperatures are nearly unchecked, and the cold values can be much lower still, as Si₃N₄'s was at 100 K.", "at_300_k_w_per_m_k": 0.863, "along_x_y_and_z_at_300_k_w_per_m_k": [0.844, 0.894, 0.851], "by_temperature_w_per_m_k": {"100 K": 0.389, "150 K": 0.56, "200 K": 0.692, "250 K": 0.791, "300 K": 0.863, "400 K": 0.956, "500 K": 1.01, "600 K": 1.04}}, "dielectric_response": {"method": "Perturbation theory in r²SCAN+rVV10 by our DFT code, on a shifted 2×2×2 mesh, with the ions' part from the harmonic modes at Γ. One soft mode can dominate that part in a cell.", "known_error": "These weren't themselves checked against measurements. In 356 oxide cells both constants were a median 2% above those of a method in VASP, whose static constant erred by about 25% against measured oxides. That one was 1.6 to 1.8 times too high for five of nine films with much La or Zr, and only 0.4 to 0.6 of the four highest measured constants, those of Nb₂O₅, SrTa₂O₆, LaLuO₃ and a bismuth borate.", "electronic_dielectric_constant": 4.66, "static_dielectric_constant": 29.2, "mean_born_charges_e": {"Hf": 5.2, "O": -2.5, "Si": 3.72, "Ti": 5.01}}, "run_times": ["r²SCAN+rVV10 relaxation, perturbation theory with a field and Allen–Feldman sums in our DFT code (102 atoms): 784 s on 16 vCPUs (AMD EPYC)."]}